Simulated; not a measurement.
{"film": "amorphous MgSiO₃", "guest": "Cu", "method": "Plane-wave PAW DFT in our DFT code, at Γ, in fixed periodic cells with one added atom of the guest. Many starts were proposed by a learned potential, and r²SCAN found every structure here, with a cutoff of 330 eV, coarse grids and a held total spin. Energies are single points at those structures, with a free spin and the program's search for lower electronic states, in r²SCAN, r²SCAN+rVV10 and PBEsol at 570 eV, and in HSE06 and DD-PBE0 at 510 eV. (The cutoffs are smooth, and the program's warnings quote their upper ends, 10% higher.) Another method may prefer another site, spin or path than r²SCAN's. DD-PBE0 is PBE0 with 1/ε∞ of exact exchange, here 0.4. A full shell with a wide gap was tested for a magnetic state only in r²SCAN. There is no spin–orbit coupling, and no thermal or zero-point term. A cell's highest filled and lowest empty Kohn–Sham levels are given where they lie at the guest, shifted for its images, which can put them outside the gap.", "cells": "The film is modelled by 5 periodic cells, with no surface, which were chosen from 8 for a low energy and a wide gap. They were quenched from the melt, with springs to keep hot anions from pairing: 5 by the learned potential NEP89, under 1 GPa, at a median of about 9 K/ps. The learned potential PET-MAD-S 1.6 then annealed each briefly and kept whichever of 210 or more local disturbances lowered it, and r²SCAN+rVV10 relaxed it to zero stress. This record uses 2 of them.", "check_against_measurements": "We found no measured energy of solution or charge level to check these against. Ten ions' bonds in silica, two silicate glasses and As₂Se₃ were a mean of 3.7% from those in X-ray absorption, and mostly too long, which missed our mark of 3%. The measured ions have compensating charges nearby, which these lack, and six are in a glass of another composition.", "known_errors": "Cells scatter by a median 0.14 eV, and in 10 trials another seed's first search moved the stablest energy by a mean of 0.15 eV (each about 6% of a typical one), and at worst by 0.65 eV. In cells four times as large, 9 energies at charge +1 moved by a mean of 0.02 eV (about 1%), 16 at +2 by 0.10 eV (2%), and 10 at higher charges by 0.25 eV (5%), and at worst by 0.53 eV. About a tenth of charged sites have a potential that is centred away from the guest, and can be further off. VASP's r²SCAN, at the same structures, differed from 21 energies of solution by a mean of 0.04 eV (1.5%). A search twice as hard found a site over 0.1 eV lower for 16 of 81 charges, and ended that much higher for 3. Real films have rarer and deeper sites, and other defects, than a few small cells do, and their density may differ.", "film_alone": {"atoms_in_a_cell": {"Mg": 22, "O": 66, "Si": 22}, "density_g_per_cm3": 2.81, "r²SCAN_permittivity_at_Γ_as_a_median_of_three_cells": {"static": 7.14, "optical": 2.53}, "gap_at_Γ_eV": {"r²SCAN": 4.49, "r²SCAN+rVV10": 4.39, "PBEsol": 3.8, "HSE06": 5.57, "DD-PBE0": 7.84}}, "definitions": "An energy of solution is that of moving one atom from its own crystal (fcc Cu, relaxed in each semilocal method on a dense mesh), or from the vacuum, to the lowest site found in a cell. Any electrons go to or from the middle of that method's gap. A real contact sets another Fermi level, and each eV higher adds the charge × 1 eV, so a negative energy needn't mean that the metal dissolves. A charge is the whole cell's, and needn't be the guest's oxidation state. Its images are corrected by Kumagai and Oba's scheme. Charges from −1 to +2 were tried. A learned potential relaxed over 100 starts in a cell, in its voids and its bonds, and at each charge r²SCAN relaxed the lowest few and some others. In cell 1 r²SCAN also started from low sites found there for Pt, Ir, Mn and Cr. In cell 2 r²SCAN also started from low sites found there for Zn, Mg and Li. The guest replaces no atom, so a slow reaction with the film could end lower. A charge has values only if r²SCAN leaves no loose electron, hole or spin in the film in at least half of the cells, though the film's own bonds may take up or give a pair of electrons. A level under 0 or over the gap lies in a band. Two of the film's atoms count as bonded up to 0.33 Å over their covalent radii's sum, unless both are Si, Ge, B or P and they share two or more N, O or C neighbours. A bond is listed as broken or made only if their distance also changes by over 0.5 Å, and a metal's contacts with metals, Si or Ge aren't listed.", "stablest_charge_at_mid-gap": {"r²SCAN": "+1", "r²SCAN+rVV10": "+1", "PBEsol": "+1", "HSE06": "+1", "DD-PBE0": "+1"}, "its_mean_energy_of_solution_eV": {"from_its_crystal": {"r²SCAN": 0.82, "r²SCAN+rVV10": 0.72, "PBEsol": 0.89}, "from_the_free_atom": {"r²SCAN": -3.08, "r²SCAN+rVV10": -3.42, "PBEsol": -3.18, "HSE06": -2.77, "DD-PBE0": -2.97}}, "references'_moments_μB": {"the_free_atom": 1.0}, "mean_charge_levels_over_the_valence_edge_eV": {"r²SCAN": {"+2/+1": 1.21, "+1/−1": 3.45}, "r²SCAN+rVV10": {"+2/+1": 1.2, "+1/−1": 3.43}, "PBEsol": {"+2/+1": 0.8, "+1/−1": 3.06}, "HSE06": {"+2/+1": 2.07, "+1/−1": 4.39}, "DD-PBE0": {"+2/+1": 3.65, "+1/−1": 5.89}}, "methods_agree_on": {"the_stablest_charge": true, "the_sign_from_its_crystal": true, "the_sign_from_the_free_atom": true}, "by_charge": {"−1": {"mean_from_its_crystal_eV": {"r²SCAN": 3.24, "r²SCAN+rVV10": 3.19, "PBEsol": 3.21}, "mean_from_the_free_atom_eV": {"r²SCAN": -0.66, "r²SCAN+rVV10": -0.94, "PBEsol": -0.87, "HSE06": 0.44, "DD-PBE0": 0.96}, "r²SCAN_lowest_sites": {"cell 1": {"from_its_crystal_eV": 3.2, "charge_correction_in_that_eV": 0.21, "film's_bonds_changed": {"broken": {"Mg–O": 1, "Si–O": 1}, "made": {"Mg–O": 1}}, "neighbours_Å": "O 2.00, Si 2.22, O 2.41, Mg 2.86", "guest's_Bader_charge_e": 0.09, "cell's_moment_μB": 0, "highest_filled_level": {"over_the_film's_valence_edge_eV": 1.84, "share_on_the_guest": 0.61}, "atoms_within_3.6_Å_of_the_guest_xyz": "O 1.73 1.00 0.01; Si -2.04 0.80 -0.36; O 1.60 -1.77 0.28; Si 1.25 2.52 0.11; Mg -2.15 -1.87 0.17; O -0.74 -2.36 1.49; O 0.03 2.91 -0.90; O 0.03 1.08 -2.94; Si 0.80 -2.84 1.35; O -3.14 -0.30 -0.82; O -2.66 1.69 0.85; O -2.10 1.80 -1.75; Si -0.67 2.41 -2.26; O 1.41 -2.07 -2.30; Mg 3.39 0.11 0.54; Si 2.46 -2.18 -1.08; O 1.00 2.88 1.64"}, "cell 2": {"from_its_crystal_eV": 3.27, "charge_correction_in_that_eV": 0.21, "film's_bonds_changed": {"broken": {"Mg–O": 2}}, "neighbours_Å": "O 2.52, Mg 2.66, Mg 2.68, Mg 2.98", "guest's_Bader_charge_e": -0.64, "cell's_moment_μB": 0, "highest_filled_level": {"over_the_film's_valence_edge_eV": 2.15, "share_on_the_guest": 0.54}, "atoms_within_3.6_Å_of_the_guest_xyz": "O 1.17 0.33 -2.20; Mg -0.86 -1.11 2.26; Mg 1.84 -1.90 0.43; Mg -1.33 -1.22 -2.38; O -2.45 1.34 1.16; O -0.94 -2.68 -1.12; O 1.05 -1.25 2.68; O -3.10 0.29 -1.29; Si 1.95 -1.04 -2.63; O 2.66 -1.72 -1.37; Si -3.02 1.65 -0.37; O -0.43 1.83 2.93; O -2.03 2.65 -1.10; Si 1.56 1.87 -2.56; O -0.92 -3.10 1.46"}}}, "0": {"mean_from_its_crystal_eV": {"r²SCAN": 2.61, "r²SCAN+rVV10": 2.52, "PBEsol": 2.63}, "mean_from_the_free_atom_eV": {"r²SCAN": -1.29, "r²SCAN+rVV10": -1.61, "PBEsol": -1.44, "HSE06": -0.61, "DD-PBE0": -0.49}, "r²SCAN_lowest_sites": {"cell 1": {"from_its_crystal_eV": 2.45, "film's_bonds_changed": {"broken": {"Mg–O": 3}, "made": {"Mg–O": 3}}, "neighbours_Å": "O 2.02, O 2.07, Mg 2.74", "guest's_Bader_charge_e": 0.06, "cell's_moment_μB": 1.0, "guest's_Hirshfeld_moment_μB": 0.36, "highest_filled_level": {"over_the_film's_valence_edge_eV": 2.88, "share_on_the_guest": 0.43}, "lowest_empty_level": {"over_the_film's_valence_edge_eV": 3.95, "share_on_the_guest": 0.31}, "atoms_within_3.6_Å_of_the_guest_xyz": "O -0.96 0.25 -1.76; O 1.25 -1.46 0.78; Mg -0.73 2.63 0.24; O 2.41 1.42 0.59; Mg 0.65 -1.42 2.57; O -1.35 -1.62 2.16; O -0.96 -2.69 -1.27; Mg -2.67 -1.07 -1.36; Mg 0.63 0.28 -3.22; Mg -2.40 -0.02 2.30; Si -2.01 1.47 -2.24; Si 2.31 -2.46 0.13; O 1.45 0.32 3.10"}, "cell 2": {"from_its_crystal_eV": 2.76, "film's_bonds_changed": {"broken": {"Mg–O": 9}, "made": {"Mg–O": 9}}, "neighbours_Å": "O 1.93, Mg 3.28", "guest's_Bader_charge_e": 0.18, "cell's_moment_μB": 1.0, "guest's_Hirshfeld_moment_μB": 0.44, "highest_filled_level": {"over_the_film's_valence_edge_eV": 3.32, "share_on_the_guest": 0.45}, "atoms_within_3.6_Å_of_the_guest_xyz": "O -0.42 -0.03 1.88; Si -1.38 -1.25 2.28; O 2.42 1.67 -0.56; O -1.19 1.80 -2.09; O 2.51 -1.68 -0.21; O -1.26 -2.12 -1.80; O -0.88 -2.62 1.46; Si 1.70 2.76 0.42; O 0.28 3.24 -0.35; Mg -2.34 -2.30 -0.11; Mg -0.45 1.77 2.75; O 1.37 2.35 1.93; O -2.85 -1.13 1.57; O 1.71 -1.44 -2.64"}}}, "+1": {"mean_from_its_crystal_eV": {"r²SCAN": 0.82, "r²SCAN+rVV10": 0.72, "PBEsol": 0.89}, "mean_from_the_free_atom_eV": {"r²SCAN": -3.08, "r²SCAN+rVV10": -3.42, "PBEsol": -3.18, "HSE06": -2.77, "DD-PBE0": -2.97}, "r²SCAN_lowest_sites": {"cell 1": {"from_its_crystal_eV": 0.86, "charge_correction_in_that_eV": 0.19, "film's_bonds_changed": {"broken": {"Mg–O": 1}, "made": {"Mg–O": 2}}, "neighbours_Å": "O 1.85, O 1.89", "guest's_Bader_charge_e": 0.64, "cell's_moment_μB": 0, "highest_filled_level": {"over_the_film's_valence_edge_eV": 0.67, "share_on_the_guest": 0.81}, "atoms_within_3.6_Å_of_the_guest_xyz": "O -1.55 -0.46 -0.90; O 1.63 0.54 0.80; Si 1.65 2.03 1.53; Si -2.44 0.74 -1.64; O 0.15 2.64 1.63; Mg 3.07 -0.41 -0.23; O 2.28 -0.56 -2.08; O -2.31 2.16 -0.91; Mg 0.55 -0.57 -3.24; O 0.77 -3.24 -0.50; Mg -1.31 3.16 0.42; O 0.99 -0.53 3.41"}, "cell 2": {"from_its_crystal_eV": 0.77, "charge_correction_in_that_eV": 0.09, "film's_bonds_changed": {"broken": {"Mg–O": 9}, "made": {"Mg–O": 10}}, "neighbours_Å": "O 1.85, O 1.96", "guest's_Bader_charge_e": 0.7, "cell's_moment_μB": 0, "highest_filled_level": {"over_the_film's_valence_edge_eV": 0.92, "share_on_the_guest": 0.85}, "atoms_within_3.6_Å_of_the_guest_xyz": "O -1.43 0.45 1.09; O 1.37 -1.04 -0.93; O 1.27 2.17 -1.34; Si 1.87 -2.17 0.19; O 0.59 -2.66 1.10; Si -2.45 -0.75 1.48; O -1.97 -2.12 0.66; O 1.37 0.36 2.72; O 0.29 2.88 1.13; Si 1.88 -0.79 -2.51; O 2.81 -1.29 1.20; Si 0.57 3.30 -0.38; Mg -1.55 2.29 1.94; Si -0.83 -3.27 0.52; O 0.48 -0.78 -3.30"}}}, "+2": {"mean_from_its_crystal_eV": {"r²SCAN": 1.86, "r²SCAN+rVV10": 1.71, "PBEsol": 1.99}, "mean_from_the_free_atom_eV": {"r²SCAN": -2.04, "r²SCAN+rVV10": -2.42, "PBEsol": -2.09, "HSE06": -2.05, "DD-PBE0": -2.7}, "r²SCAN_lowest_sites": {"cell 1": {"from_its_crystal_eV": 2.52, "charge_correction_in_that_eV": 0.89, "film's_bonds_changed": {"broken": {"Mg–O": 7}, "made": {"Mg–O": 6}}, "neighbours_Å": "O 1.89, O 1.93, O 1.94, O 2.09, O 2.41", "guest's_Bader_charge_e": 1.21, "cell's_moment_μB": 1.0, "guest's_Hirshfeld_moment_μB": 0.69, "highest_filled_level": {"over_the_film's_valence_edge_eV": -0.85, "share_on_the_guest": 0.53}, "lowest_empty_level": {"over_the_film's_valence_edge_eV": 0.84, "share_on_the_guest": 0.68}, "atoms_within_3.6_Å_of_the_guest_xyz": "O 1.06 -0.60 1.43; O 0.14 0.21 -1.91; O 0.67 1.80 0.26; O -0.99 -1.78 0.47; O -2.34 0.05 -0.58; Si -0.57 2.53 1.05; Si -2.46 -1.50 -0.28; Si 1.22 -0.81 -2.53; Mg -0.66 2.04 -2.00; O -0.99 1.60 2.30; Mg -0.52 -0.43 2.91; Mg 2.02 -2.23 0.45; O 1.83 -1.95 -1.58; Si 2.44 0.13 1.99; O -1.66 2.72 -0.20; Si -0.68 -3.17 1.30; Mg 2.52 2.44 -0.09"}, "cell 2": {"from_its_crystal_eV": 1.2, "charge_correction_in_that_eV": 0.53, "film's_bonds_changed": {"broken": {"Mg–O": 22, "Si–O": 1}, "made": {"Mg–O": 20, "Si–O": 1}}, "neighbours_Å": "O 1.81, O 1.89, O 1.89", "guest's_Bader_charge_e": 1.21, "cell's_moment_μB": 1.0, "guest's_Hirshfeld_moment_μB": 0.7, "highest_filled_level": {"over_the_film's_valence_edge_eV": -1.04, "share_on_the_guest": 0.38}, "lowest_empty_level": {"over_the_film's_valence_edge_eV": 0.7, "share_on_the_guest": 0.69}, "atoms_within_3.6_Å_of_the_guest_xyz": "O 0.33 0.71 1.63; O -0.58 -1.54 -0.93; O 0.14 1.17 -1.47; Mg -1.51 -0.44 -2.38; Si 1.79 0.39 2.30; O -1.19 -2.30 1.41; Si -0.80 -2.89 -0.05; O 2.26 -1.14 1.90; O -2.79 1.27 -1.04; Si 1.06 2.32 -2.15; O 0.54 -0.99 -3.18"}}}}, "doubts": ["Some of these results are doubtful; see the notes after them."], "notes_on_the_results": {"doubts": ["At charge 0 in cell 2, the film ends 0.36 eV lower in r²SCAN once the guest is taken out again, and that gain isn't counted.", "At charge +1 in cell 2, the film ends 0.36 eV lower in r²SCAN once the guest is taken out again, and that gain isn't counted."]}, "run_times": ["the guest's starting places, by geometry alone, 2 runs: 12 s each on 4 vCPUs (AMD EPYC).", "relaxations with a learned potential, and not DFT, 16 runs (111 atoms): 7 to 36 s each on one shared H100.", "relaxations at each charge, in r²SCAN at the searches' cutoff, in our DFT code, 2 runs (111 atoms): 101 to 111 s each on one H200.", "relaxations at each charge, in r²SCAN at the searches' cutoff, in our DFT code, 9 runs (111 atoms): 227 to 657 s each on 4 vCPUs (AMD EPYC, AMD EPYC 9755).", "relaxations of the film with the guest taken out, in r²SCAN at the searches' cutoff, in our DFT code, 6 runs (110 atoms): 41 to 492 s each on 4 vCPUs (AMD EPYC 9755).", "single points in r²SCAN, with the search for lower states, in our DFT code, 6 runs (110 atoms): 57 to 170 s each on 8 vCPUs (AMD EPYC 9755).", "single points in r²SCAN, then r²SCAN+rVV10, then PBEsol, with the search for lower states, in our DFT code, 10 runs (110 to 111 atoms): 44 to 211 s each on 8 vCPUs (AMD EPYC, AMD EPYC 9755).", "single points in HSE06, then DD-PBE0, with the search for lower states, in our DFT code, 8 runs (110 to 111 atoms): 12 to 34 s each on one H200.", "single points in HSE06, then DD-PBE0, with the search for lower states, in our DFT code, 2 runs (111 atoms): 30 to 41 s each on one H100.", "the free atom in r²SCAN, in our DFT code (1 atoms): 21 s on 8 vCPUs (AMD EPYC).", "the free atom in r²SCAN+rVV10, in our DFT code (1 atoms): 31 s on 8 vCPUs (AMD EPYC).", "the free atom in PBEsol, in our DFT code (1 atoms): 10 s on 8 vCPUs (AMD EPYC).", "the free atom in HSE06, in our DFT code (1 atoms): 35 s on 8 vCPUs (AMD EPYC).", "the free atom in DD-PBE0, in our DFT code (1 atoms): 108 s on 8 vCPUs (AMD EPYC).", "the guest's own crystal, relaxed in r²SCAN, in our DFT code (1 atoms): 8 s on 8 vCPUs (AMD EPYC).", "the guest's own crystal, relaxed in r²SCAN+rVV10, in our DFT code (1 atoms): 10 s on 8 vCPUs (AMD EPYC).", "the guest's own crystal, relaxed in PBEsol, in our DFT code (1 atoms): 7 s on 8 vCPUs (AMD EPYC)."]}